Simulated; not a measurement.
{"formula": "RbBi2(SeO3)F5", "space_group": "P2_1/c", "property": "effective masses", "method": {"name": "r²SCAN without spin–orbit coupling or phonons, as the bare bands' conductivity masses, averaged over each edge's carriers at 300 K", "program": "The DFT code and BoltzTraP2 26.3.1", "known_error": "Without spin–orbit coupling, masses in compounds of Tl, Pb, Bi, Po or At can be far off, and in our tests on two lead chalcogenides were about four times the measured ones or more."}, "notes": ["A carrier's mass is the harmonic mean over directions.", "The distance to the next band is the least at one k-point, among the states within 0.1 eV of the edge.", "Spin–orbit coupling on its heavy atoms can change the masses markedly.", "Coordinates of k are in the reciprocal axes of the conventional cell.", "The remaining notes are on the crystal's structure and ground state.", "With spin–orbit coupling a gap in r²SCAN is usually too narrow, so it needn't be nearer the real one than the gap without."], "caution": "Some of these results are doubtful; see the notes after them.", "structure": {"cell": {"a": 9.493, "b": 8.86, "c": 8.954, "beta": 91.8}, "sites": [["Rb", "4e", 0.0128, 0.2431, 0.0213], ["Bi", "4e", 0.2571, 0.507, 0.2638], ["Bi", "4e", 0.2925, 0.5313, 0.7694], ["Se", "4e", 0.4811, 0.242, 0.4763], ["O", "4e", 0.3646, 0.7311, 0.9232], ["O", "4e", 0.4868, 0.6092, 0.6394], ["O", "4e", 0.4971, 0.0913, 0.3577], ["F", "4e", 0.0308, 0.0118, 0.7596], ["F", "4e", 0.1739, 0.748, 0.2154], ["F", "4e", 0.2098, 0.0236, 0.5119], ["F", "4e", 0.2154, 0.0134, 0.0117], ["F", "4e", 0.2335, 0.2466, 0.7663]], "relaxed_in": "r²SCAN", "starting_structure": "a measured one from the Crystallography Open Database"}, "values": {"electron_mass_mₑ": 1.5, "electron_masses_by_direction_mₑ": {"along b": 1.1, "normal to the bc plane": 1.6, "along c": 2.2}, "electron_density_of_states_mass_mₑ": 2.2, "effective_density_of_conduction_states_at_300_K_per_cm3": 8.2e+19, "conduction_bottom_at": "Γ", "distance_to_the_next_conduction_band_eV": 0.0, "hole_mass_mₑ": 1.0, "hole_masses_by_direction_mₑ": {"along b": 0.71, "along c": 0.75, "along a": 4.4}, "hole_density_of_states_mass_mₑ": 1.2, "effective_density_of_valence_states_at_300_K_per_cm3": 3.2e+19, "valence_top_at": "Γ", "distance_to_the_next_valence_band_eV": 0.34}, "ground_state": {"method": "r²SCAN", "program": "dft", "energy_above_hull_meV_per_atom": 0, "magnetic_order": "none"}, "notes_on_the_results": {"notes": ["With spin–orbit coupling the conduction bottom is at a point near k = (0.06, 0, −0.19), so the electrons' masses may differ from these.", "The remaining notes are on the crystal's structure and ground state.", "The crystal's relaxation began in space group P-1 with 48 atoms in the primitive cell, and ended within 0.03 Å of the higher symmetry of space group P2_1/c.", "The ground state's band edges weren't searched for again with spin–orbit coupling, so its gap with that may be too wide.", "Without spin–orbit coupling, a wide gap in r²SCAN of an oxide of Bi is typically within about 10% of the measured edge of absorption."]}, "run_times": {"this_property": ["r²SCAN single point with band energies, 6 runs (48 atoms, 16 k-points): from 39 s (bands at 32 k-points) to 3.5 min (bands at 320 k-points) on 16 vCPUs (Intel Xeon), summing to 12 min.", "BoltzTraP2, band interpolation and Boltzmann transport (48 atoms, 7 bands, 563 irreducible k-points): 12 s on 4 vCPUs (Intel Xeon).", "Together these used 3.3 vCPU-hours."]}}